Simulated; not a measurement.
{"series": "XPS lines: an interstitial at one place by the interface (at atom O253) in a stack of SiO₂ on the polar faces of 4H-SiC, by its element", "what_changes": "its element. The atom with the hole differs too, as each member says", "about": "These values are gathered from the members' own records, and the series may have further members that aren't given here. A pair of members is compared in the methods that have both. The methods disagree on it if two put it in opposite orders, each by more than any stated margin, and it's otherwise too close to tell if one is within that margin. Signs are counted likewise. A percentage is null where the mean size is within the margin. Agreement between methods doesn't show that they're right.", "quantities": [{"quantity": "the change that the defect makes in an atom's Si 2p binding energy, in eV, with the defect in charge 0", "methods_and_checks": ["XPS binding energies by ΔSCF in VASP 6.6.1, with plane waves to 420 eV and PAW potentials, in the screened hybrid HSE06, the meta-GGA r²SCAN and the GGA PBEsol, each self-consistent. A binding energy is the total energy with one core electron taken from one atom, less the ground state's, with the atoms held. The valence electrons relax about the hole. The hole is spherical and has no spin, and the other core electrons are frozen, so there are no multiplets, spin–orbit splittings, satellites or widths. The structures were relaxed beforehand in our DFT code's HSE06. The runs have the one k-point (¼, ¼, ¼). The electron leaves the cell, and the hole's periodic images are removed by this study's own solution of Komsa and Pasquarello's model, with the layers' calculated optical permittivities. That leaves a lone hole at its nearest interface, with the thick layer on each side going on for ever, and with any layer of under 8.5 Å between them as it is. No layer has free carriers. The defect has the lowest form that a search found near its site, from starts that were built by rule or proposed by learned potentials. It's named as it was built, and its bonds show what it became. Only a few of the added and near atoms have a hole. Most near ones were picked for a bond to an added atom or for the largest change of their potential in our DFT code, so they aren't typical. Each charge has the spin that a search for lower electronic states found in our DFT code, and keeps it with the hole. Of the charges that stayed at the defect, those given are up to three that HSE06 has lowest as the Fermi level crosses the gap of 4H-SiC, with the one at its top, and the neutral one of a bare O vacancy. None under −4 was tried, and those over +4 only for some impurities and added protons. The defect's own images are removed by that model too, with static permittivities, and its cell is lined up with the clean stack at the far atoms. Each binding energy is calculated as a difference from the same line in a gas, and put on an absolute scale by the measured Si 2p at 107.3 eV in SiH₄ (as given in Ozaki, arXiv:1607.05544, 2016). A shift uses no measured value. The valence edge of 4H-SiC is its bulk's, at the layer's middle in the clean stack, in each functional's own bands, and a crystal's includes spin–orbit coupling. Its distance from this cell's last filled level is our DFT code's, with r²SCAN's for PBEsol. A measurement from the Fermi level is higher by that level's height over the edge. Against measurements, this study's HSE06 values (r²SCAN's at metals) were off on average by 0.32 eV (28.4%) in 55 shifts of atoms at interfaces or defects (with the right sign in 50 of the 51 of 0.3 eV or more), 0.33 eV (12.1%) in 16 shifts between layers (with the right sign in 16 of the 16 of 0.3 eV or more) and 0.42 eV (42% of a typical shift of 1 eV) in 38 lines counted from another element's or from a metal's Fermi level. Our marks are 25% with nine right signs in ten for each of the first two groups, and 0.5 eV for the third. By those, the first misses. Without GeO₂'s values, whose miss led us to change Ge's PAW file, the first group was 0.29 eV (26.6%) off, and the first misses. 49 more measured values have no calculated one. A measured peak's assignment to a bonding is itself often inferred, and some were measured on another shell, as Ga's and Ge's 3d. Of the shifts in the first two groups, Si's 36 were 0.20 eV (10.8%) off. As a test of the frozen core, HSE06's shifts between gas molecules were set against all-electron ΔSCF in PySCF: Si 2p was, on average over 5 shifts, 0.26 eV (12%) too large. Each value is one atom's, in one small model, and atoms of one bonding differ by a few tenths of an eV in a glass. The core is frozen but for the hole."], "members": [{"member": "interstitial C, 1.0 Å into the amorphous SiO₂ from interface 1: Si171, bonded to the added C, with bonds to four C", "note": "With the defect in charge 0, the stack's own bond Si171–H183 has broken.", "HSE06": 0.45, "r²SCAN": 0.41, "PBEsol": 0.41}, {"member": "interstitial H, 0.6 Å into the amorphous SiO₂ from interface 1: Si176, bonded to the added H, with bonds to three C and one H"}]}]}